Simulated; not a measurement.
{"formula": "Tl3Nd2YTe6", "space_group": "C2/m", "property": "band gap", "method": {"name": "HSE06, without phonons or spin–orbit coupling, but for the values that name the coupling", "program": "our DFT code", "known_error": "In our tests on six semiconductors with 4f electrons in the core, HSE06's gap was narrower than the measured one, mostly an edge of absorption, by 0.35 eV on average and by up to 0.6."}, "notes": ["Real 4f levels can lie within the gap, and absorb light below it.", "Coordinates of k are in the reciprocal axes of the conventional cell.", "The remaining notes are on the crystal's structure and ground state.", "Nd is calculated as trivalent, with its 4f electrons held in the core, so their moment and levels are left out. Its PAW file is pslibrary's, regenerated with an added f projector that was set by agreement with VASP.", "The ground state's values with spin–orbit coupling are our DFT code's without it, plus the changes that VASP finds in r²SCAN, since our DFT code can't add it with our PAW files that hold 4f electrons in the core."], "caution": "The crystal's structure or ground state is in some doubt; see the notes after the results.", "values": {"band_gap_eV": 0.95, "gap_type": "indirect", "valence_top_at": "zone-boundary point k = (0, 0, 0.5)", "conduction_bottom_at": "zone-boundary point k = (0.5, 0.5, −0.5)", "least_direct_gap_eV": 1.77, "least_direct_gap_at": "zone-boundary point k = (0, 0, 0.5)", "band_gap_with_spin_orbit_eV": 0.84, "least_direct_gap_with_spin_orbit_eV": 1.59}, "structure": {"cell": {"a": 7.78, "b": 13.473, "c": 8.485, "beta": 107.79}, "sites": [["Tl", "2a", 0, 0, 0], ["Tl", "4g", 0, 0.3309, 0], ["Nd", "4h", 0, 0.1663, 0.5], ["Y", "2d", 0, 0.5, 0.5], ["Te", "4i", 0.2481, 0, 0.7225], ["Te", "8j", 0.2363, 0.3369, 0.7201]], "relaxed_in": "r²SCAN+rVV10", "starting_structure": "a calculated one from the Alexandria database"}, "ground_state": {"method": "r²SCAN+rVV10", "program": "our DFT code", "energy_above_hull_meV_per_atom": 2, "band_gap_eV": 0.72, "band_gap_with_spin_orbit_eV": 0.61, "magnetic_order_without_4f_moments": "none"}, "notes_on_the_results": {"notes": ["The gap with spin–orbit coupling is HSE06's, less the 0.11 eV that the coupling takes from the gap in VASP's r²SCAN on this structure. That is only an estimate, and may be too wide, since VASP's band edges weren't searched for. The least direct gap with it is estimated in the same way. The coupling can't be added in our DFT code, since our PAW files with 4f electrons in the core are only scalar-relativistic.", "The remaining notes are on the crystal's structure and ground state.", "The ground state's band edges weren't searched for again with spin–orbit coupling, so its gap with that may be too wide."]}, "run_times": {"this_property": ["Our DFT code, HSE06 single point with band energies (12 atoms, 36 k-points, bands at 4 k-points): 2.5 min on 32 vCPUs (Intel Xeon)."]}}